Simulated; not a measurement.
{"formula": "V3Ga", "space_group": "Pm-3n", "property": "phonon spectrum", "method": {"name": "harmonic phonons by finite displacements in r²SCAN", "program": "The DFT code for the forces and phonopy 4.13 for the interpolation, with our own scripts for the force constants and sums", "known_error": "In our tests on crystals that r²SCAN makes magnetic metals, the highest optical frequency at Γ, without any longitudinal shift, was typically 4% from the measured one and at worst 19% (12 crystals), but it gave a stable ferromagnet (hcp Co) a large imaginary mode in two programs."}, "notes": ["The force constants are from frozen waves at 6 distinct wavevectors, on a superlattice that is at least 13 Å across.", "Its magnetic state has less symmetry than its space group, as has any distortion that comes with it, which can split modes, and where it makes two kinds of one named point, the softer is listed.", "The electrons are smeared by 0.15 eV, which weakens any anomaly that comes from the Fermi surface.", "The sums over the modes are given whether or not the crystal survives to each temperature, and leave out anharmonicity, thermal expansion, the electrons' part and the spins' part.", "The k-points can move a metal's low modes far: in our tests a denser mesh raised one by half in one metal, and made a large imaginary one real in another.", "The spectrum is that of this magnetic state, and weak moments that the real metal lacks could hide an instability.", "An instability that the Fermi surface causes between the calculated wavevectors could be missed, as could a weak one to a uniform strain.", "The Debye temperature is that of a Debye spectrum with the same mean frequency, and can lie far from the usual one, which rests on the sound waves.", "The dispersion's lines are in the reciprocal axes of the conventional cell, and run from Γ up to the wave that doubles the primitive cell. A point with * is interpolated, which is least sure for the lowest branches, and can make a real mode imaginary. The moments make some equivalent directions unlike. Each line is only one of those, and its indices don't say which.", "The remaining notes are on the crystal's structure and ground state.", "A real form can lie above another if it is made at high pressure or temperature. DFT can also misrank two forms, as r²SCAN puts rutile above anatase, and hcp Co above bcc.", "r²SCAN can give a metal moments that are too large, or that the real one lacks, and can choose the wrong order."], "caution": "The crystal's structure or ground state is in some doubt; see the notes after the results.", "values": {"has_imaginary_modes": false, "highest_frequency_cm-1": 283, "optical_frequencies_at_gamma_cm-1": [129, 138, 138, 151, 151, 174, 174, 181, 198, 198, 198, 235, 243, 244, 244, 248, 248, 250, 260, 260, 283], "frequencies_at_zone_boundary_cm-1": {"X": [94, 94, 99, 99, 166, 166, 182, 182, 191, 191, 197, 197, 207, 207, 223, 223, 228, 228, 255, 255, 256, 256, 275, 275], "M": [109, 110, 137, 159, 167, 178, 178, 178, 186, 189, 202, 204, 209, 214, 222, 224, 230, 230, 235, 244, 252, 260, 266, 283], "R": [155, 155, 166, 166, 166, 166, 185, 185, 185, 185, 210, 210, 210, 210, 210, 210, 224, 224, 248, 248, 258, 258, 258, 258]}, "dispersion_cm-1": {"(ζ, 0, 0)": {"ζ = 0": [0, 0, 0, 129, 138, 138, 151, 151, 174, 174, 181, 198, 198, 198, 235, 243, 244, 244, 248, 248, 250, 260, 260, 283], "ζ = 1/8*": [23, 31, 52, 126, 130, 140, 156, 165, 174, 176, 188, 196, 199, 200, 231, 239, 240, 248, 249, 250, 251, 259, 260, 282], "ζ = 1/4*": [49, 59, 102, 118, 120, 151, 165, 176, 178, 187, 196, 196, 205, 209, 223, 230, 231, 247, 251, 252, 256, 258, 262, 279], "ζ = 3/8*": [73, 82, 110, 110, 147, 161, 172, 178, 184, 194, 198, 205, 212, 216, 216, 221, 222, 237, 252, 255, 257, 257, 269, 278], "ζ = 1/2": [94, 94, 99, 99, 166, 166, 182, 182, 191, 191, 197, 197, 207, 207, 223, 223, 228, 228, 255, 255, 256, 256, 275, 275]}, "(ζ, ζ, 0)": {"ζ = 0": [0, 0, 0, 129, 138, 138, 151, 151, 174, 174, 181, 198, 198, 198, 235, 243, 244, 244, 248, 248, 250, 260, 260, 283], "ζ = 1/8*": [33, 46, 70, 124, 132, 136, 160, 169, 176, 179, 188, 196, 200, 201, 228, 236, 238, 248, 249, 250, 254, 258, 259, 279], "ζ = 1/4*": [68, 87, 116, 131, 138, 145, 164, 182, 183, 191, 197, 205, 210, 210, 218, 226, 227, 242, 244, 252, 258, 258, 259, 276], "ζ = 3/8*": [97, 111, 121, 153, 161, 162, 173, 180, 189, 196, 204, 207, 208, 211, 219, 223, 225, 232, 238, 248, 256, 258, 263, 281], "ζ = 1/2": [109, 110, 137, 159, 167, 178, 178, 178, 186, 189, 202, 204, 209, 214, 222, 224, 230, 230, 235, 244, 252, 260, 266, 283]}, "(ζ, ζ, ζ)": {"ζ = 0": [0, 0, 0, 129, 138, 138, 151, 151, 174, 174, 181, 198, 198, 198, 235, 243, 244, 244, 248, 248, 250, 260, 260, 283], "ζ = 1/8*": [47, 54, 82, 128, 129, 135, 161, 175, 178, 185, 194, 195, 201, 203, 225, 236, 237, 245, 247, 252, 255, 256, 262, 277], "ζ = 1/4": [99, 100, 134, 137, 143, 143, 177, 181, 189, 200, 200, 203, 208, 212, 223, 228, 230, 240, 243, 243, 251, 263, 264, 267], "ζ = 3/8*": [135, 142, 153, 156, 157, 162, 182, 185, 192, 195, 197, 206, 208, 216, 220, 223, 228, 229, 247, 247, 250, 256, 262, 264], "ζ = 1/2": [155, 155, 166, 166, 166, 166, 185, 185, 185, 185, 210, 210, 210, 210, 210, 210, 224, 224, 248, 248, 258, 258, 258, 258]}}, "density_of_states": {"bin_width_cm-1": 20, "percent_of_modes": [0, 0, 1, 1, 2, 5, 6, 6, 10, 14, 17, 13, 17, 9, 0]}, "mean_frequency_cm-1": 199, "mean_frequency_by_element_cm-1": {"V": 203, "Ga": 189}, "debye_temperature_of_the_mean_frequency_K": 382, "widest_gap_cm-1": 0, "zero_point_energy_meV_per_atom": 37.1, "vibrational_free_energy_meV_per_atom": {"50 K": 37, "100 K": 35, "200 K": 21, "298 K": -3, "600 K": -119, "1000 K": -333}, "vibrational_entropy_J_per_K_mol_atoms": {"50 K": 1.3, "100 K": 7.0, "200 K": 19.1, "298 K": 27.9, "600 K": 44.6, "1000 K": 57.2}, "isochoric_heat_capacity_J_per_K_mol_atoms": {"50 K": 3.8, "100 K": 13.2, "200 K": 20.9, "298 K": 23.0, "600 K": 24.4, "1000 K": 24.8}, "isochoric_specific_heat_at_298_K_J_per_g_K": 0.414, "mean_on_site_force_constant_N_per_m": {"V": 130, "Ga": 160}, "rms_displacement_along_one_axis_at_298_K_Å": {"V": 0.072, "Ga": 0.069}, "rms_displacement_along_one_axis_at_0_K_Å": {"V": 0.042, "Ga": 0.038}}, "measured": ["Measured: Debye temperature 310 K (0 K, calorimetric, argon-quenched from 1250 °C).", "Measured: Debye temperature 310 K (calorimetric, 0 K value, argon-quenched from 1250 °C)."], "structure": {"cell": {"a": 4.815}, "sites": [["V", "6c", 0.25, 0, 0.5], ["Ga", "2a", 0, 0, 0]], "relaxed_in": "r²SCAN", "starting_structure": "a calculated one from the Materials Project"}, "ground_state": {"method": "r²SCAN", "program": "dft", "energy_above_hull_meV_per_atom": 29, "magnetic_order": "antiferromagnetic"}, "notes_on_the_results": {"notes": ["The zone's boundary is listed only where a wave doubles the cell. The softest mode there has 59% of its kinetic energy on V and 41% on Ga, and moves the atoms mostly across the wavevector.", "The spectrum has no gap wider than 6 cm⁻¹.", "The forces are those of its calculated antiferromagnetic order at 0 K.", "The remaining notes are on the crystal's structure and ground state.", "The crystal lies 29 meV per atom above another structure of this formula, one from our own calculations in space group Fm-3m.", "In its magnetic order, a distortion strains the crystal by up to 0.8% and shifts atoms by up to 0.05 Å, which is averaged out in the structure that is given."]}, "run_times": {"this_property": ["r²SCAN single point, 31 runs (spin-polarised): from 20 s (8 atoms, 1,024 k-points) to 9.4 min (16 atoms, 512 k-points) on 16 vCPUs, summing to 1.8 h.", "phonopy, phonon spectrum and thermal properties from given force constants (8 atoms): 2 s on 4 vCPUs (AMD EPYC).", "phonopy, phonon density of states from given force constants (8 atoms): 2 s on 4 vCPUs (AMD EPYC).", "phonopy, phonon dispersion from given force constants (8 atoms): 2 s on 4 vCPUs (AMD EPYC).", "Together these used 29 vCPU-hours."]}}